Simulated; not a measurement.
{"formula": "Na2LiPuBr6", "space_group": "R3", "property": "refractive index and optical absorption", "method": {"name": "r²SCAN+rVV10 by independent particles, moved to HSE06's gap, without excitons, local fields, phonons or spin–orbit coupling", "program": "dft", "known_error": "We have no test on magnets, and in our tests on 54 other crystals with direct gaps over 1.2 eV, it missed the refractive index measured below the gap by 3% on average."}, "notes": ["Spin–orbit coupling, which is left out, splits a partly filled f shell, and may change the gap and this spectrum markedly.", "The onsets share the error of HSE06's gap. We have no test on such magnets, and in our tests on four magnetic dioxides of actinides HSE06 missed the measured gap by 0.3 eV on average.", "Coordinates of k are in the reciprocal axes of the conventional cell.", "The remaining notes are on the crystal's structure and ground state.", "A partly filled 5f shell has several states in r²SCAN, and a calculation can end in one that is up to 0.1 eV per atom above the lowest, with another gap and another ranking of the magnetic orders.", "r²SCAN puts the filled 5f levels of plutonium too high and the empty ones too low, so the real gap may be much wider than r²SCAN's, as it was by 1.5 to 2 eV in our tests of three dioxides.", "With spin–orbit coupling a gap in r²SCAN+rVV10 is usually too narrow, so it needn't be nearer the real one than the gap without.", "r²SCAN+rVV10 can choose the wrong magnetic order, or give one to a crystal that really has none."], "caution": "Some of these results are doubtful; see the notes after them.", "structure": {"cell": {"a": 7.199, "c": 19.521}, "sites": [["Na", "3a", 0, 0, 0], ["Na", "3a", 0, 0, 0.4967], ["Li", "3a", 0, 0, 0.1978], ["Pu", "3a", 0, 0, 0.6917], ["Br", "9b", 0.0302, 0.6897, 0.2664], ["Br", "9b", 0.0398, 0.3521, 0.7706]], "relaxed_in": "r²SCAN+rVV10", "starting_structure": "a calculated one from the Alexandria database"}, "values": {"refractive_index_at_long_wavelengths": 1.72, "electronic_permittivity": 2.96, "refractive_index_at_589_nm": 1.74, "refractive_index_at_589_nm_by_polarisation": {"across c": 1.74, "along c": 1.75}, "birefringence_at_long_wavelengths": 0.006, "birefringence_at_589_nm": 0.007, "abbe_number": 42, "onset_of_direct_absorption_at_1_per_μm_eV": 3.81, "onset_above_band_gap_eV": 0.42, "onset_of_direct_absorption_at_10_per_μm_eV": 5.41, "direct_absorption_at_589_nm_per_μm": 0, "efficiency_of_an_ideal_solar_cell_0.5_μm_thick_by_direct_absorption_percent": 0.2}, "ground_state": {"method": "r²SCAN+rVV10", "program": "dft", "energy_above_hull_meV_per_atom": 32, "magnetic_order": "ferromagnetic", "kind_of_order_is_decided_in_this_method": false}, "notes_on_the_results": {"notes": ["Every transition is moved up by 2.38 eV, which makes the least direct gap 3.48 eV, as in HSE06. The band gap in HSE06 is 3.40 eV, and without phonons nothing is absorbed between the two.", "The transition across r²SCAN+rVV10's least direct gap, at the zone-boundary point k = (0.5, 0, 0.5), is forbidden or nearly so: its Kane energy 2|p|²/m is under 0.01 eV. No transition at that point up to 3.0 eV higher has a mean Kane energy of 1 eV.", "Direct absorption that is under 1 per μm, but can still matter in a thick piece, begins at the least direct gap of 3.48 eV.", "Some polarisation reaches 1 per μm at 3.77 eV, but from 3.87 to 5.32 eV none does, and only at 5.35 eV do they all. By axis, it is first reached at 5.34 eV across c and 3.78 eV along c. In between, the strongest absorption falls back to 0.00 per μm, at 4.60 eV.", "Up to 10 eV, the mean ε₂, smoothed by 0.1 eV, has peaks of 0.51 at 5.5 eV, 1.2 at 6.2 eV, 3.0 at 8.2 eV and 3.7 at 9.0 eV.", "The shift exceeds the gap that it corrects, so the strength of the absorption near the edge is uncertain. Where that absorption is strong, the index is uncertain too, even at long wavelengths. In a magnet one shift for all transitions is crude, and those within an ion's own shell, which colour many such crystals, are missing. Its magnetic order, with its orbitals, has less symmetry than the given structure, and so adds to any difference between polarisations. Domains, or warmth, would average that part out. With Pu, spin–orbit coupling could lower the edge by anything from almost nothing to about 1.2 eV, and no value from this spectrum is corrected for that. If p, d or f levels of Pu form a band edge, spin–orbit coupling mixes them, which can brighten a weak or forbidden transition, though not one that parity forbids, and can shrink the spread between polarisations. r²SCAN+rVV10 misplaces the f levels of Pu, so the transitions from or to them are unreliable.", "The order of its spins splits polarisations that the given structure makes alike, so the spread of the onsets is unsure, and the birefringence may owe something to that order.", "A weaker band lies below the main absorption, and the onset at 1 per μm may be either's.", "The remaining notes are on the crystal's structure and ground state.", "The ground state's moments on plutonium are the spins alone, without the orbital moments that spin–orbit coupling brings. The real moments on plutonium, and their order, may be quite different, or they may vanish.", "The magnetic order is undecided, since the lowest states are too close to rank with confidence.", "A distortion to a lower symmetry strains the crystal by up to 0.2% and shifts atoms by up to 0.01 Å, which is averaged out in the structure that is given."]}, "run_times": {"this_property": ["HSE06 single point with band energies, 2 runs (10 atoms, 3×3×3 k-mesh, bands at 7 k-points, spin-polarised): 6.6 min each on 16 vCPUs (Intel Xeon).", "PBEsol+U single point, 2 runs (10 atoms, 12 k-points, spin-polarised): 15 to 76 s each on 4 vCPUs (Intel Xeon).", "PBEsol+U search for the lowest filling of the orbitals (10 atoms, 12 k-points, spin-polarised, light settings): 2.3 min on 4 vCPUs (Intel Xeon).", "r²SCAN+rVV10 single point with independent-particle optics, 2 runs (10 atoms, 150 k-points, spin-polarised): 8.0 min (1 k-point for the optics, 29 empty bands) and 18 min (64 empty bands, k·p interpolation between the k-points) on 16 vCPUs (Intel Xeon).", "Together these used 11 vCPU-hours."]}}